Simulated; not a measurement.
{"formula": "BiZn2IrO8", "space_group": "Cmmm", "property": "optical response and colour of a metal", "method": {"name": "r²SCAN", "program": "dft", "known_error": "In our tests on 21 metals, its reflectance near 633 nm missed the measured one by 4 percentage points in the median, but by 19 to 28 in copper, TiN and AuAl₂, and in an earlier test by 38 in VN."}, "notes": ["The spectrum is that of independent particles, without local fields or spin–orbit coupling. The free electrons' damping isn't calculated, but taken as 0.1 eV. The transitions between bands are smeared by 0.1 eV, and their lifetimes, which would smooth peaks and dips, are left out.", "A reflectance is a flat surface's at normal incidence, and the colour is that of its mirror reflection in daylight. They and ε are means over polarisations. The film is free-standing and has that mean ε, and the sunlight is AM1.5G. The sphere is far smaller than the wavelength, and a value for a range is a mean over photon energy. The dip is the lowest clear local minimum from 390 to 750 nm, and its place is only rough."], "caution": "Some of these results are doubtful; see the notes after them.", "values": {"unscreened_plasma_energy_of_free_electrons_eV": null, "polarisation_of_plasmon_and_onset": "none, as they are those of the mean ε", "lowest_plasmon_eV": null, "interband_onset_eV": null, "reflectance_percent": {"450 nm": 34, "550 nm": 35, "633 nm": 33, "650 nm": 33}, "permittivity_at_633_nm": {"ε1": 5.6, "ε2": 8.9}, "dip_in_reflectance": {"wavelength_nm": 500, "reflectance_percent": 30}, "interband_ε2": {"0.5 eV": 5.4, "0.75 eV": 6.1, "1 eV": 15, "1.25 eV": 13, "1.5 eV": 9.7, "2 eV": 8.8, "3 eV": 7.3, "5 eV": 3.1}, "colour_CIELAB": {"L*": 64, "a*": 2, "b*": 0, "C*": 2}, "sunlight_absorbed_by_an_opaque_piece_percent": 65, "daylight_through_a_10_nm_film_percent": 45, "width_of_hyperbolic_range_eV": 0.0, "absorption_of_a_small_sphere_in_water_um2_per_um3": {"400 to 700 nm": 17, "700 to 1350 nm": 6.5}, "mean_interband_ε2_from_800_to_2500_nm": 10}, "structure": {"cell": {"a": 6.494, "b": 6.622, "c": 6.436}, "sites": [["Bi", "2a", 0, 0, 0], ["Zn", "4l", 0, 0.5, 0.249], ["Ir", "2d", 0, 0, 0.5], ["O", "4g", 0.3123, 0, 0], ["O", "4h", 0.2794, 0, 0.5], ["O", "8n", 0, 0.1942, 0.2752]], "relaxed_in": "r²SCAN", "starting_structure": "a calculated one from the Alexandria database"}, "ground_state": {"method": "r²SCAN", "program": "dft", "energy_above_hull_meV_per_atom": 81, "magnetic_order": "none"}, "notes_on_the_results": {"notes": ["In this method it is a semimetal, whose few free carriers depend on how the Fermi level is smeared. Their plasma energy comes out about 1.1 eV (1.1 along a, 0.8 along b and 1.4 along c), which is too rough to count as a value, and the plasmon gets none either.", "Up to 8 eV, the mean ε₂ of the transitions between bands has local peaks of 18 at 1.1 eV and 4.7 at 5.7 eV. It is already over 1 at 0.3 eV, the lowest energy that is looked at, so no onset is given.", "At 633 nm, by axis, ε is 5.4 + 15i along a, 5.3 + 6.5i along b and 6.3 + 5.5i along c. Depending on the polarisation, it reflects 44% along a, 28% along b and 27% along c, a contrast of 17 points.", "Between 0.5 and 5 eV, a small sphere of it in water absorbs with its most prominent peak at 3.32 eV, where its cross-section for each volume is 46 μm² per μm³ and ε is −2.4 + 5.5i for the polarisation that absorbs most. The sphere's plasmon needs ε₁ near −3.5 and a small ε₂.", "From 2.84 eV to 3.62 eV, ε₁ is negative for one polarisation and positive for another, and that is the widest of several such stretches. But to count as hyperbolic it has to be larger in size than ε₂ in both, and no such range is 0.05 eV wide. Within that stretch it comes nearest at 3.20 eV, where ε is −3.2 + 6.8i along a, 2.9 + 2.6i along b and −0.86 + 5.7i along c.", "The remaining notes are on the crystal's structure and ground state.", "The ground state's bands, in r²SCAN, touch or overlap only slightly, and that functional can close a real gap."]}, "run_times": {"this_property": ["r²SCAN single point with independent-particle optics (12 atoms, 500 k-points, 104 bands, k·p interpolation between the k-points): 2.0 min on 4 vCPUs (AMD EPYC)."]}}